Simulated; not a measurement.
{"formula": "NbO2", "space_group": "P2_1/c", "property": "point defect", "of": {"defect": "N on O's site", "site": ["O", "4e", 0.1242, 0.7281, 0.404]}, "method": {"name": "r²SCAN supercell at one k-point, searched from several starting structures in PBEsol, relaxed in VASP, given its energies by single points in our DFT code, corrected for its size, and set against HSE06's band edges", "program": "VASP 6.6.1 for the supercells' structures, with our DFT code for their energies, our DFT code for the band edges and the permittivity, and pydefect 0.10.1 for the correction", "known_error": "Twenty-four acceptors' levels were 0.26 eV from measured ones on average, and mostly too deep; formation energies were 0.5 eV off for Schottky and Frenkel pairs, nearly all in halides, and a like calculation of neutral oxygen vacancies was 0.8 eV off. All those tests but the oxygen vacancies' had VASP's energies for the supercells, and not our DFT code's. The cells weren't relaxed again in our DFT code, which would usually change the energies only slightly."}, "notes": ["N₂ and O₂ are taken as no richer than at 1000 K and 1 bar, and all else is at 0 K.", "Only the nearest neighbours are listed, so longer bonds may be left out."], "caution": "Some of these results are doubtful; see the notes after them.", "structure": {"cell": {"a": 5.692, "b": 4.845, "c": 5.7, "beta": 116.53}, "sites": [["Nb", "4e", 0.2309, 0.0227, 0.2156], ["O", "4e", 0.1242, 0.7281, 0.404], ["O", "4e", 0.4045, 0.1997, 0.6083]], "relaxed_in": "r²SCAN", "starting_structure": "a calculated one from the Open Quantum Materials Database"}, "values": {"host_band_gap_eV": 1.18, "stable_charges": null, "transition_levels": [{"charges": "+1/-1", "above_valence_band_eV": null, "below_conduction_band_eV": null}], "formation_energy_with_fermi_level_at_valence_band_top_eV": {"+1": null, "-1": 1.51}, "formation_energy_with_fermi_level_in_mid_gap_eV": null, "growth_for_these_energies": {"favours_the_defect": "most", "chemical_potentials_from_elements_at_0_K_eV": {"N": -1.34, "O": -3.52}, "in_equilibrium_with": ["solid Nb₁₂O₂₉ from the Materials Project", "solid NbN from the Materials Project"]}}, "ground_state": {"method": "r²SCAN", "program": "our DFT code", "energy_above_hull_meV_per_atom": 0, "magnetic_order": "none"}, "notes_on_the_results": {"notes": ["Charges from +1 to −1 were calculated, in a supercell of 72 atoms whose images lie 9.7 Å apart. There, at one mean-value k-point, away from Γ, VASP relaxed eight defect structures with PBEsol, and then, with r²SCAN, the best at each charge that the defect held. A relaxation stops, often at its first step in the second functional, once it is predicted to gain under 4 meV more in the first or 8 meV in the second, and that gain is counted. One that runs out of steps may have up to 50 meV left. The size correction (after Kumagai and Oba) uses a static permittivity of 20 to 34 by axis. Of two sites it is on the one that is lowest at a charge of −1, by 0.37 eV in PBEsol. Its other charges were started only there, and on another site its levels may differ.", "Aligned by the mean electrostatic potential, HSE06's valence-band top lies 0.45 eV below r²SCAN's, and its conduction-band bottom 0.33 eV above r²SCAN's, whose gap is 0.40 eV with the supercell's settings. Unless it is said below, a deep level stays put while those edges move, so its depth changes by that edge's shift.", "The formation energies and levels are from single points in our DFT code with r²SCAN, at the same k-point, on the structures that VASP relaxed: the perfect cell's and the defect's at charges of +1, 0 and −1. The elements' energies are our DFT code's too, as the chemical potentials are. The structures, the spins and the orbitals that decide which states count are VASP's. So are r²SCAN's own gap and band edges above.", "The level (+1/−1) is where those two charges cross, but the charge 0 may be stable between them, since not every starting structure settled in the search for a distortion that traps its electron. The charge of −1 may not be stable at all, since the state at a charge of 0 may lie lower.", "At a charge of −1, it has 3 Nb at 1.94 to 2.09 Å, where O had 3 Nb at 2.01 to 2.08 Å. At a charge of +1, it has 3 Nb at 1.93 to 2.12 Å, where O had 3 Nb at 2.01 to 2.08 Å.", "Not every starting structure settled in the search for a distortion that traps an electron at a charge of +1, so a lower state at a charge of 0 may have been missed.", "A state at a charge of 0 isn't counted, since a carrier might trap itself more deeply.", "Another form of this crystal is 1 meV per atom lower, so this one may be unstable to a distortion that this supercell can't hold.", "With two or more holes, this defect may have a lower structure than the search found, since the atoms around it can then bond or move in more ways than were tried. So the values that this is likeliest to change aren't given, and the others are for the structures that were found.", "The remaining notes are on the crystal's structure and ground state.", "In r²SCAN, a gap as narrow as this crystal's is often half the real one, or less."]}, "run_times": {"this_property": ["Our DFT code, r²SCAN single point, 5 runs: from 7 s (12 atoms, 64 k-points) to 64 s (72 atoms, 1 k-point, spin-polarised) on 4 vCPUs, summing to 2.8 min.", "Our DFT code, HSE06 single point with band energies (12 atoms, 126 k-points, bands at 3 k-points): 90 s on 16 vCPUs (AMD EPYC).", "Our DFT code, r²SCAN single point with band energies (12 atoms, 126 k-points, bands at 4 k-points): 9 s on 4 vCPUs (AMD EPYC).", "Our DFT code, r²SCAN DFPT Γ-point phonons, permittivity and Born charges with their ground state (12 atoms, 160 k-points, further k-points of its own for the field's response): 63 s on 16 vCPUs (AMD EPYC).", "pydefect, finite-size charge corrections, 7 runs: 2 to 3 s each on 4 vCPUs, summing to 18 s.", "Its runs, timed or not, include those on the perfect crystal, and any on an element, but not those behind its hull of competing phases."]}}